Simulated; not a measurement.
{"formula": "RbAgNiF6", "space_group": "P312", "property": "magnetic ground state among collinear orders", "method": {"name": "r²SCAN+U (U = 2.4 eV on Ni)", "program": "dft", "known_error": "On oxides and halides with a U in our tests, it told rightly whether a magnet has a net moment or is an antiferromagnet in 158 of 184, missed measured ordered moments by 0.3 μB on average, and gave an order to 10 of 11 that really have none. Its competing phases and elements may have used any of our builds. Put on one zero, their energies agreed within 0.13 meV per atom in nine of ten, but about one magnetic run in fifty ended in another state."}, "notes": ["The moments are spins alone, and a site's is that within a sphere whose radius is about 0.4 of its atom's shortest bond."], "caution": "Some of these results are doubtful; see the notes after them.", "structure": {"cell": {"a": 5.451, "c": 6.084}, "sites": [["Rb", "1a", 0, 0, 0], ["Ag", "1d", "1/3", "2/3", 0.5], ["Ni", "1f", "2/3", "1/3", 0.5], ["F", "6l", 0.3766, 0.0118, 0.3189]], "relaxed_in": "r²SCAN+U (U = 2.4 eV on Ni)", "starting_structure": "a calculated one from the Alexandria database"}, "values": {"magnetic_order": "ferrimagnetic", "kind_of_order_is_decided_in_this_method": true, "net_moment_μB_per_formula_unit": 0.0, "site_moments_μB": {"Ag": 0.93, "Ni": -1.71, "F": 0.13}, "list_of_orders": [{"order": "the ground state's order (spins opposed in all of the Ag–Ni pairs at 3.12 Å and none of the Ag–Ag pairs at 6.16 Å)", "energy_meV_per_magnetic_atom": -0.9}, {"order": "spins opposed in all of the Ag–Ni pairs at 3.12 Å and all of the Ag–Ag pairs at 6.16 Å", "energy_meV_per_magnetic_atom": -0.9}, {"order": "spins opposed in 2/3 of the Ag–Ni pairs at 3.12 Å and all of the Ag–Ag pairs at 6.16 Å", "energy_meV_per_magnetic_atom": -0.4}, {"order": "parallel spins", "energy_meV_per_magnetic_atom": 0}]}, "ground_state": {"method": "r²SCAN+U", "program": "dft", "energy_above_hull_meV_per_atom": 71}, "notes_on_the_results": {"notes": ["By their coarse meshes of k-points, the list's energies can be several meV off.", "Spins are opposed in all of the Ag–Ni pairs at 3.15 Å.", "This is the lowest state found from nine collinear starts. The list's distances and energies, per Ag or Ni atom, are from rougher runs with fewer k-points, on the structure relaxed from parallel spins. With the two compared states relaxed and with the full k-points, this state lies 5.2 meV per Ag or Ni atom below parallel spins. The list leaves out further states, from −0.4 up.", "The crystal has moments on Ag, which has no U, and in our tests on such compounds the gap in r²SCAN+U was typically a third of HSE06's."]}}